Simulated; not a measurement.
{"formula": "RbEr2Cu3Se5", "space_group": "Cmcm", "property": "orbital make-up of the electronic states", "method": {"name": "r²SCAN, with Löwdin's projections of the states", "program": "our DFT code", "known_error": "In our tests on 61 crystals, our DFT code and VASP agreed within 0.05 eV on a centre and 1 point on a share nine times in ten, but another choice of orbitals often changes a share by 10 to 60% of itself, and typically moves a centre by 0.1 eV, or by 0.3 for an early metal's d and 0.7 for a metal's p."}, "notes": ["Our DFT code projects the states on free atoms' orbitals, made orthogonal by Löwdin's method, and our own script averages over energy, so counts and shares are approximate.", "A shell's centre is the mean energy of the middle 80% of its filled states, over all its element's atoms, and its marks are the means around their 10% and 90% points. Its count includes its share of the bonds, so a formally empty shell has one too.", "Energies are from the valence-band top, and states are counted down to −12 eV, or −17 for Rb 4p, Er 5d and Se 4p. A shell may have gaps between its marks, so its centre is a mean and needn't be a level. Weight in a distant band can pull a mark far out, and the centre too.", "The shares of the highest filled and the lowest empty state are means over any states that are degenerate with them. Those within 0.3 eV can differ, since a flatter band nearby can outweigh that state.", "The rest of the states lies in shells that aren't named, such as most elements' outer s, or in no orbital, as between the atoms. Most metals' empty p shells aren't projected on, so their neighbours' counts and shares take in part of that weight.", "The d shell of Er is wide enough to take in part of the neighbours' states, so its weight in the filled states can be too high.", "These states are calculated without spin–orbit coupling, which would split Rb 4p and Se 4p.", "The remaining notes are on the crystal's structure and ground state.", "Er is calculated as trivalent, with its 4f electrons held in the core, so their moment and levels are left out. Its PAW file is pslibrary's, regenerated with an added f projector that was set by agreement with VASP.", "r²SCAN puts Cu's and Ag's filled d levels too high, so such a compound's gap is typically 0.6 to 1.1 eV too narrow, and can close."], "structure": {"cell": {"a": 4.079, "b": 14.421, "c": 16.991}, "sites": [["Rb", "4c", 0, 0.0612, 0.25], ["Er", "8f", 0, 0.1929, 0.5928], ["Cu", "4c", 0, 0.3423, 0.25], ["Cu", "8f", 0, 0.4174, 0.5301], ["Se", "4c", 0, 0.7554, 0.25], ["Se", "8f", 0, 0.1665, 0.0702], ["Se", "8f", 0, 0.4388, 0.1163]], "relaxed_in": "r²SCAN", "starting_structure": "a measured one from the Crystallography Open Database"}, "values": {"filled_shells": {"Rb 4p": {"electrons_per_atom": 6.0, "centre_eV": -11.29, "lower_mark_eV": -11.5, "upper_mark_eV": -11.2}, "Er 5d": {"electrons_per_atom": 2.0, "centre_eV": null, "lower_mark_eV": null, "upper_mark_eV": -1.2}, "Cu 3d": {"electrons_per_atom": 9.8, "centre_eV": -2.02, "lower_mark_eV": -3.6, "upper_mark_eV": -1.0}, "Se 4p": {"electrons_per_atom": 4.8, "centre_eV": -3.25, "lower_mark_eV": -5.0, "upper_mark_eV": -0.9}}, "shares_within_0.3_eV_of_the_valence_band_top_percent": {"Se 4p": 53, "Cu 3d": 41, "Er 5d": 2, "the rest": 3}, "shares_within_0.3_eV_of_the_conduction_band_bottom_percent": {"Er 5d": 62, "Se 4p": 11, "Cu 3d": 6, "the rest": 21}, "shares_of_the_highest_filled_state_percent": {"Se 4p": 60, "Cu 3d": 38, "Er 5d": 1, "the rest": 1}, "shares_of_the_lowest_empty_state_percent": {"Er 5d": 60, "Se 4p": 9, "Cu 3d": 7, "the rest": 24}}, "ground_state": {"method": "r²SCAN", "program": "our DFT code", "energy_above_hull_meV_per_atom": 1, "magnetic_order_without_4f_moments": "none"}, "notes_on_the_results": {"notes": ["Part of Er 5d lies far down, among the s bands, which pull its lower mark down to −12.1 eV, and can pull its centre too, which comes out at −4.01 eV, so neither is given as a value.", "The highest energy at which Rb 4p holds most of the states is −11.21 eV, and the next band begins 5.20 eV above that."]}, "run_times": {"this_property": ["Our DFT code, r²SCAN single point with density of states (22 atoms, 147 k-points, 784-point k-mesh for the density of states): 2.6 min on 16 vCPUs (AMD EPYC)."]}}